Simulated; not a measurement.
{"formula": "C9H6O7Sr", "space_group": "P-1", "property": "refractive index and optical absorption", "method": {"name": "r²SCAN+rVV10 by independent particles, moved to HSE06's gap, without excitons, local fields, phonons or spin–orbit coupling", "program": "dft", "known_error": "In our tests on 54 crystals with direct gaps over 1.2 eV, it missed the refractive index measured below the gap by 3% on average, while Abbe numbers were about a quarter too high, and absorption near the edge was often only half the measured."}, "notes": ["Local fields, which are strong in a molecule or a molecular ion, would lower the index most along its bonds, and can halve the birefringence, though they hardly changed a carbonate's.", "The remaining notes are on the crystal's structure and ground state.", "The gap in r²SCAN+rVV10 is typically 20 to 30% too narrow, by our tests."], "values": {"refractive_index_at_long_wavelengths": 1.75, "electronic_permittivity": 3.06, "refractive_index_at_589_nm": 1.79, "refractive_index_at_589_nm_by_polarisation": {"at 10° from b": 1.58, "at 31° from a": 1.85, "at 28° from c": 1.93}, "birefringence_at_long_wavelengths": 0.302, "birefringence_at_589_nm": 0.351, "abbe_number": 23, "onset_of_direct_absorption_at_1_per_μm_eV": 4.31, "onset_above_band_gap_eV": 0.01, "onset_of_direct_absorption_at_10_per_μm_eV": 4.39, "direct_absorption_at_589_nm_per_μm": 0, "efficiency_of_an_ideal_solar_cell_0.5_μm_thick_by_direct_absorption_percent": 0.0}, "structure": {"cell": {"a": 6.704, "b": 6.841, "c": 10.723, "alpha": 88.6, "beta": 83.07, "gamma": 73.5}, "sites": [["Sr", "2i", 0.2372, 0.2536, 0.0523], ["H", "2i", 0.2221, 0.1862, 0.6275], ["H", "2i", 0.2734, 0.6892, 0.6064], ["H", "2i", 0.3296, 0.8629, 0.8279], ["H", "2i", 0.4197, 0.2257, 0.3197], ["H", "2i", 0.4111, 0.6215, 0.8139], ["H", "2i", 0.469, 0.3239, 0.5826], ["C", "2i", 0.0137, 0.7858, 0.149], ["C", "2i", 0.0115, 0.7506, 0.5012], ["C", "2i", 0.0572, 0.2172, 0.6175], ["C", "2i", 0.0862, 0.7732, 0.2764], ["C", "2i", 0.1355, 0.245, 0.3836], ["C", "2i", 0.2237, 0.7121, 0.5134], ["C", "2i", 0.2993, 0.7349, 0.2891], ["C", "2i", 0.3667, 0.7039, 0.4077], ["C", "2i", 0.454, 0.742, 0.1773], ["O", "2i", 0.0762, 0.2692, 0.2787], ["O", "2i", 0.0984, 0.6377, 0.0739], ["O", "2i", 0.1327, 0.0639, 0.8776], ["O", "2i", 0.3319, 0.2147, 0.4029], ["O", "2i", 0.3744, 0.397, 0.8378], ["O", "2i", 0.408, 0.8898, 0.1035], ["O", "2i", 0.4572, 0.7479, 0.8084]], "relaxed_in": "r²SCAN+rVV10", "starting_structure": "a measured one from the Crystallography Open Database"}, "ground_state": {"method": "r²SCAN+rVV10", "program": "dft", "energy_above_hull_meV_per_atom": 132, "magnetic_order": "none"}, "notes_on_the_results": {"notes": ["Every transition is moved up by 0.88 eV, which makes the least direct gap 4.31 eV, as in HSE06. That is also its band gap, to within 0.02 eV.", "The transition across r²SCAN+rVV10's least direct gap, at Γ, is weak: its Kane energy 2|p|²/m is 0.90 eV, as a mean over polarisations. The first transition at that point whose mean Kane energy is 1 eV or more lies 0.79 eV higher. But absorption is strong just above that gap, so the transition across the least direct gap doesn't describe the edge.", "Some polarisation reaches 1 per μm at 4.31 eV, and at 4.92 eV all of them do, a spread of 0.61 eV. The first polarisation lies at 39° from a and the last at 9° from b, 70° apart.", "Up to 11 eV, the mean ε₂, smoothed, has 5 peaks, of which the lowest in energy and the most prominent are 2.8 at 4.7 eV, 2.6 at 5.8 eV, 2.3 at 6.5 eV and 2.1 at 8.1 eV.", "The onsets share the error of HSE06's gap. In our tests on crystals other than halides to which it gave 4 to 6 eV, HSE06 missed 14 measured band gaps by 0.4 eV on average, nearly always too narrow, and 28 edges of absorption by as much, either way."]}, "run_times": {"this_property": ["HSE06 single point with band energies (46 atoms, 12 k-points, bands at 7 k-points): 35 s on 16 vCPUs (AMD EPYC).", "r²SCAN+rVV10 single point with independent-particle optics, 2 runs (46 atoms, 40 k-points): 30 s (1 k-point for the optics, 75 empty bands) and 5.0 min (123 empty bands) on 16 vCPUs (AMD EPYC).", "Together these used 98 vCPU-minutes."]}}